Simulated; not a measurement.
{"formula": "CeH2CP2O6", "space_group": "C2/m", "property": "phonon spectrum", "method": {"name": "harmonic phonons by finite displacements in r²SCAN+U", "program": "The DFT code for the forces and phonopy 4.13 for the interpolation, with our own scripts for the force constants and sums", "known_error": "In our tests of r²SCAN on insulators without moments, the highest optical frequency at Γ, without any longitudinal shift, was typically 1.3% from the measured one (91 crystals) and the entropy at 298 K 1.2% (62), with nine in ten within about 6 and 4%, but one soft polar mode was 30% too low."}, "notes": ["The force constants are from frozen waves at 6 distinct wavevectors, on a superlattice that is at least 10 Å across.", "The LO–TO splitting is from Born charges and ε∞ found by perturbation theory with r²SCAN+U.", "The optical frequencies at Γ are without the shift of the longitudinal modes.", "The sums over the modes are given whether or not the crystal survives to each temperature, and leave out anharmonicity and thermal expansion.", "An instability between the calculated wavevectors could be missed, as could a weak one to a uniform strain.", "The Debye temperature is that of a Debye spectrum with the same mean frequency, and can lie far from the usual one, which rests on the sound waves.", "The dispersion's lines are in the reciprocal axes of the conventional cell, and run from Γ up to the wave that doubles the primitive cell. A point with * is interpolated, which is least sure for the lowest branches, and can make a real mode imaginary. At ζ = 0 the longitudinal modes have their shift for that direction.", "Wavevectors q are in the reciprocal axes of the conventional cell. After ≡ comes the shortest equivalent one.", "The remaining notes are on the crystal's structure and ground state.", "In our tests on UO₂, CeO₂ and CeF₃, the gap in r²SCAN+U was about 1 to 3 eV too narrow (against the measured gaps in Chen and Kaltsoyannis, J. Phys. Chem. C 126, 11426, 2022; Lukens et al., Chemical Science, 2023; and Itoh et al., Journal of Luminescence, 2009)."], "values": {"has_imaginary_modes": false, "highest_frequency_cm-1": 3081, "optical_frequencies_at_gamma_cm-1": [87, 88, 105, 112, 115, 136, 139, 144, 163, 169, 184, 194, 200, 203, 232, 238, 242, 246, 262, 268, 281, 291, 303, 319, 329, 338, 362, 372, 388, 426, 448, 461, 463, 471, 496, 499, 499, 539, 573, 604, 637, 715, 726, 775, 786, 832, 840, 949, 951, 955, 985, 987, 995, 1020, 1031, 1037, 1053, 1065, 1069, 1111, 1170, 1208, 1208, 1393, 1414, 3024, 3025, 3079, 3080], "highest_longitudinal_frequency_at_gamma_cm-1": 3081, "frequencies_at_zone_boundary_cm-1": {"q = (1, 0, 0) ≡ (0, 1, 0)": [40, 52, 87, 104, 107, 108, 121, 124, 135, 140, 157, 160, 181, 184, 184, 194, 204, 204, 218, 231, 259, 261, 266, 279, 296, 300, 328, 343, 352, 353, 364, 392, 430, 443, 456, 467, 475, 487, 507, 524, 538, 593, 612, 648, 720, 722, 775, 786, 834, 845, 933, 977, 982, 984, 987, 1008, 1024, 1032, 1042, 1044, 1045, 1112, 1121, 1145, 1207, 1222, 1393, 1414, 3024, 3025, 3080, 3081], "q = (1/2, 1/2, 0)": [55, 67, 75, 80, 94, 95, 108, 131, 132, 154, 160, 161, 164, 179, 193, 198, 209, 232, 234, 240, 247, 260, 269, 275, 300, 307, 322, 328, 353, 360, 383, 387, 440, 440, 448, 481, 484, 493, 497, 509, 535, 584, 619, 631, 719, 723, 779, 783, 837, 838, 942, 965, 977, 982, 988, 991, 1021, 1025, 1042, 1051, 1094, 1095, 1144, 1147, 1211, 1213, 1398, 1409, 3024, 3025, 3080, 3081], "q = (1/2, 1/2, 1/2)": [65, 90, 93, 102, 115, 116, 124, 125, 141, 151, 156, 157, 173, 174, 189, 195, 201, 223, 235, 238, 255, 255, 267, 278, 290, 297, 323, 323, 353, 356, 374, 384, 431, 443, 454, 475, 481, 494, 503, 503, 547, 564, 614, 624, 720, 724, 775, 784, 836, 839, 941, 944, 978, 983, 993, 1009, 1027, 1030, 1040, 1054, 1106, 1108, 1119, 1156, 1209, 1216, 1393, 1412, 3024, 3025, 3080, 3081], "q = (1, 0, 1/2) ≡ (0, 1, 1/2)": [72, 85, 86, 87, 89, 120, 141, 143, 146, 156, 157, 168, 170, 172, 183, 197, 197, 228, 238, 244, 244, 249, 268, 273, 273, 310, 312, 334, 344, 369, 376, 392, 425, 453, 455, 473, 484, 485, 488, 520, 539, 555, 620, 629, 720, 721, 779, 781, 837, 839, 933, 953, 983, 992, 993, 998, 1030, 1034, 1034, 1060, 1078, 1102, 1131, 1155, 1206, 1233, 1399, 1405, 3024, 3024, 3080, 3080], "q = (0, 0, 1/2)": [79, 83, 89, 94, 102, 119, 133, 135, 150, 151, 158, 162, 167, 168, 185, 188, 209, 224, 236, 246, 249, 255, 277, 280, 282, 298, 321, 328, 340, 351, 373, 394, 431, 440, 450, 477, 494, 494, 497, 505, 547, 583, 612, 614, 716, 727, 779, 780, 834, 838, 937, 951, 961, 990, 1006, 1016, 1023, 1024, 1039, 1052, 1058, 1124, 1133, 1189, 1208, 1211, 1399, 1405, 3024, 3024, 3080, 3080]}, "dispersion_cm-1": {"(ζ, 0, 0)": {"ζ = 0": [0, 0, 0, 87, 88, 105, 112, 115, 136, 144, 163, 169, 169, 184, 200, 203, 218, 238, 242, 246, 247, 262, 268, 281, 291, 303, 319, 329, 338, 372, 388, 388, 429, 448, 463, 471, 481, 496, 499, 499, 539, 573, 612, 637, 717, 726, 776, 786, 832, 840, 949, 951, 971, 985, 987, 995, 1020, 1031, 1037, 1065, 1069, 1111, 1137, 1170, 1208, 1208, 1393, 1414, 3024, 3025, 3079, 3081], "ζ = 1/2*": [61, 69, 78, 79, 90, 100, 107, 125, 131, 140, 160, 161, 178, 182, 192, 200, 203, 230, 235, 237, 257, 263, 266, 274, 302, 307, 322, 327, 346, 368, 379, 388, 436, 447, 448, 480, 485, 488, 496, 510, 537, 580, 619, 633, 719, 724, 779, 783, 833, 841, 940, 967, 975, 983, 988, 990, 1021, 1025, 1038, 1064, 1068, 1129, 1129, 1149, 1208, 1215, 1398, 1409, 3024, 3025, 3080, 3081], "ζ = 1": [40, 52, 87, 104, 107, 108, 121, 124, 135, 140, 157, 160, 181, 184, 184, 194, 204, 204, 218, 231, 259, 261, 266, 279, 296, 300, 328, 343, 352, 353, 364, 392, 430, 443, 456, 467, 475, 487, 507, 524, 538, 593, 612, 648, 720, 722, 775, 786, 834, 845, 933, 977, 982, 984, 987, 1008, 1024, 1032, 1042, 1044, 1045, 1112, 1121, 1145, 1207, 1222, 1393, 1414, 3024, 3025, 3080, 3081]}, "(0, ζ, 0)": {"ζ = 0": [0, 0, 0, 87, 88, 105, 112, 116, 136, 139, 144, 163, 169, 184, 194, 200, 203, 232, 242, 242, 246, 262, 268, 291, 291, 319, 320, 329, 338, 362, 372, 388, 426, 448, 461, 463, 479, 499, 499, 512, 539, 604, 615, 637, 715, 726, 775, 786, 840, 843, 951, 955, 979, 987, 995, 1008, 1020, 1031, 1037, 1053, 1065, 1069, 1111, 1171, 1208, 1222, 1393, 1414, 3024, 3025, 3079, 3080], "ζ = 1/2*": [24, 32, 73, 95, 98, 99, 110, 120, 134, 146, 148, 164, 176, 184, 190, 195, 200, 218, 228, 240, 252, 264, 266, 281, 297, 305, 324, 341, 346, 363, 363, 390, 427, 445, 459, 463, 483, 490, 502, 518, 538, 604, 608, 643, 717, 724, 775, 786, 837, 844, 939, 968, 980, 986, 992, 1008, 1022, 1031, 1039, 1049, 1050, 1095, 1112, 1162, 1208, 1222, 1393, 1414, 3024, 3025, 3079, 3081], "ζ = 1": [40, 52, 87, 104, 107, 108, 121, 124, 135, 140, 157, 160, 181, 184, 184, 194, 204, 204, 218, 231, 259, 261, 266, 279, 296, 300, 328, 343, 352, 353, 364, 392, 430, 443, 456, 467, 475, 487, 507, 524, 538, 593, 612, 648, 720, 722, 775, 786, 834, 845, 933, 977, 982, 984, 987, 1008, 1024, 1032, 1042, 1044, 1045, 1112, 1121, 1145, 1207, 1222, 1393, 1414, 3024, 3025, 3080, 3081]}, "(0, 0, ζ)": {"ζ = 0": [0, 0, 0, 87, 88, 105, 112, 115, 136, 139, 144, 163, 169, 184, 200, 203, 213, 238, 242, 244, 246, 262, 281, 284, 291, 303, 324, 329, 338, 372, 383, 388, 428, 448, 463, 471, 489, 496, 499, 499, 539, 573, 606, 637, 715, 726, 775, 786, 832, 840, 949, 951, 960, 985, 987, 995, 1024, 1031, 1037, 1065, 1069, 1111, 1170, 1184, 1208, 1208, 1393, 1414, 3024, 3025, 3079, 3081], "ζ = 1/4*": [47, 48, 81, 88, 99, 121, 126, 127, 129, 142, 142, 162, 170, 182, 195, 206, 208, 221, 238, 241, 250, 270, 270, 286, 291, 292, 323, 327, 339, 371, 373, 388, 429, 443, 457, 474, 492, 494, 498, 503, 548, 574, 606, 628, 716, 727, 776, 785, 833, 840, 941, 954, 960, 989, 993, 1004, 1022, 1027, 1040, 1061, 1063, 1116, 1154, 1187, 1207, 1210, 1395, 1411, 3024, 3025, 3079, 3080], "ζ = 1/2": [79, 83, 89, 94, 102, 119, 133, 135, 150, 151, 158, 162, 167, 168, 185, 188, 209, 224, 236, 246, 249, 255, 277, 280, 282, 298, 321, 328, 340, 351, 373, 394, 431, 440, 450, 477, 494, 494, 497, 505, 547, 583, 612, 614, 716, 727, 779, 780, 834, 838, 937, 951, 961, 990, 1006, 1016, 1023, 1024, 1039, 1052, 1058, 1124, 1133, 1189, 1208, 1211, 1399, 1405, 3024, 3024, 3080, 3080]}}, "density_of_states": {"bin_width_cm-1": 200, "percent_of_modes": [22, 22, 14, 8, 10, 12, 4, 1, 0, 0, 0, 0, 0, 0, 0, 6]}, "mean_frequency_cm-1": 688, "mean_frequency_by_element_cm-1": {"Ce": 152, "H": 1623, "C": 775, "P": 598, "O": 481}, "debye_temperature_of_the_mean_frequency_K": 1319, "widest_gap_cm-1": 1610, "branch_groups": [{"branches": 32, "range_cm-1": [0, 394], "kinetic_energy_percent": {"O": 59, "Ce": 18, "P": 14}}, {"branches": 8, "range_cm-1": [425, 524], "kinetic_energy_percent": {"O": 70, "P": 18}}, {"branches": 4, "range_cm-1": [532, 648], "kinetic_energy_percent": {"O": 67, "P": 26}}, {"branches": 2, "range_cm-1": [715, 727], "kinetic_energy_percent": {"C": 42, "P": 27, "O": 24}}, {"branches": 2, "range_cm-1": [774, 786], "kinetic_energy_percent": {"H": 46, "C": 40, "O": 11}}, {"branches": 2, "range_cm-1": [832, 845], "kinetic_energy_percent": {"C": 44, "H": 32, "P": 18}}, {"branches": 14, "range_cm-1": [932, 1189], "kinetic_energy_percent": {"O": 57, "P": 28, "H": 15}}, {"branches": 2, "range_cm-1": [1206, 1233], "kinetic_energy_percent": {"H": 58, "C": 34}}, {"branches": 1, "range_cm-1": [1393, 1399], "kinetic_energy_percent": {"H": 93}}, {"branches": 1, "range_cm-1": [1405, 1414], "kinetic_energy_percent": {"H": 93}}, {"branches": 2, "range_cm-1": [3024, 3025], "kinetic_energy_percent": {"H": 95}}, {"branches": 2, "range_cm-1": [3079, 3081], "kinetic_energy_percent": {"H": 91}}], "zero_point_energy_meV_per_atom": 127.9, "vibrational_free_energy_meV_per_atom": {"50 K": 128, "100 K": 127, "200 K": 120, "298 K": 107, "600 K": 42, "1000 K": -92}, "vibrational_entropy_J_per_K_mol_atoms": {"50 K": 1.0, "100 K": 3.7, "200 K": 9.5, "298 K": 14.5, "600 K": 26.5, "1000 K": 37.3}, "isochoric_heat_capacity_J_per_K_mol_atoms": {"50 K": 2.3, "100 K": 5.9, "200 K": 10.9, "298 K": 14.3, "600 K": 19.7, "1000 K": 22.3}, "isochoric_specific_heat_at_298_K_J_per_g_K": 0.549, "mean_on_site_force_constant_N_per_m": {"Ce": 271, "H": 216, "C": 692, "P": 897, "O": 315}, "rms_displacement_along_one_axis_at_298_K_Å": {"Ce": 0.078, "H": 0.169, "C": 0.096, "P": 0.081, "O": 0.104}, "rms_displacement_along_one_axis_at_0_K_Å": {"Ce": 0.033, "H": 0.135, "C": 0.059, "P": 0.042, "O": 0.061}, "rms_displacement_by_axis_at_298_K_Å": {"Ce": {"a": 0.082, "b": 0.075, "c": 0.077}, "H": {"a": 0.184, "b": 0.152, "c": 0.166}, "C": {"a": 0.113, "b": 0.077, "c": 0.09}, "P": {"a": 0.091, "b": 0.072, "c": 0.08}, "O": {"a": 0.108, "b": 0.102, "c": 0.103}}}, "structure": {"cell": {"a": 8.391, "b": 13.757, "c": 5.347, "beta": 113.01}, "sites": [["Ce", "4g", 0, 0.233, 0], ["H", "4i", 0.0916, 0, 0.7566], ["H", "4i", 0.3102, 0, 0.982], ["C", "4i", 0.2244, 0, 0.7662], ["P", "8j", 0.2471, 0.3849, 0.369], ["O", "8j", 0.055, 0.362, 0.2903], ["O", "8j", 0.1449, 0.1192, 0.3266], ["O", "8j", 0.1966, 0.1925, 0.7909]], "relaxed_in": "r²SCAN+U (U = 1 eV on Ce)", "starting_structure": "a calculated one from the Materials Project"}, "ground_state": {"method": "r²SCAN+U", "program": "dft", "energy_above_hull_meV_per_atom": 124, "magnetic_order": "none"}, "notes_on_the_results": {"notes": ["The zone's boundary is listed only where a wave doubles the cell. The softest mode there has 54% of its kinetic energy on Ce, 34% on O and 12% on P, and moves the atoms mostly along a."]}, "run_times": {"this_property": ["r²SCAN+U single point, 173 runs: from 12 s (24 atoms, 96 k-points) to 1.9 min (48 atoms, 48 k-points) on 16 vCPUs, summing to 3.3 h.", "r²SCAN+U DFPT permittivity and Born charges with their ground state (24 atoms, 63 k-points, 128-point k-mesh for the field's response in a reduced basis): 4.3 min on 16 vCPUs (AMD EPYC).", "phonopy, phonon spectrum and thermal properties from given force constants (24 atoms): 38 s on 4 vCPUs (Intel Xeon).", "phonopy, phonon density of states from given force constants (24 atoms): 16 s on 4 vCPUs (Intel Xeon).", "phonopy, phonon dispersion from given force constants (24 atoms): 2 s on 4 vCPUs (Intel Xeon).", "Together these used 54 vCPU-hours."]}}